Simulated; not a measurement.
{"series": "Guests put into the same voids of amorphous TaN, in which only the guest changes", "guest": "Bi", "host": "amorphous TaN", "what": "One extra Bi atom, put in turn into each cell's roomiest void and the roomiest that lies 4.5 Å or more from that, and the lowest way that was found out of the place in which it comes to rest. That can be the site of a host atom, which it has pushed away. These are single hops, often uphill or with neighbours moving too, and not a path across the film.", "method": "Plane-wave PAW DFT in our DFT code, in neutral cells at the host's own lattice, with a Gaussian smearing of 0.1 eV and no vibrational terms. r²SCAN relaxed the atoms to about 0.025 eV/Å, and ran climbing-image elastic bands to 0.06, at the one k-point (¼, ¼, ¼) and without the program's default test that a top has only one unstable direction. Its energies are single points with a search for lower electronic states, on a shifted 2×2×2 mesh, with a smooth cutoff centred on 510 eV, and are extrapolated to no smearing. PBEsol and RPBE have the same structures, scaled to the host's volume in that functional, with no relaxation or search of their own, so a very low barrier can come out negative. They start from r²SCAN's state, or for a foreign guest from V to Ni afresh, with a moment on it.", "search": "The learned potential PET-MAD-S 1.6 let the guest fall, up to six times, to any lower state that it found within 2 Å or behind a barrier under 0.3 eV. It then pulled it in up to 16 directions until it rested in a well 2 Å or more away, and relaxed up to six of those paths. r²SCAN ran up to four of the lowest. From r²SCAN's start, another learned potential then made bands to up to 32 points around the guest, and r²SCAN ran up to three of the lowest. Where r²SCAN met a lower start, both searches proposed again from there, for up to six rounds in all. r²SCAN's lowest band from the last start that moves the guest 1.8 Å or more is given, with any that ends in a well preferred.", "definitions": "The solution energy is the cell's with the guest, less the host's and that of an atom of the guest's element. Where the host relaxed to a lower state once the guest was taken out, that state is the reference (host_settled_by_eV). The barrier is the path's top over its start, and the top over the element is the sum of those two. Any settling of the glass along the path counts in its top and end. Where the guest's resting place includes the chief moves of a still lower state, which the same cell reached once a guest was taken out in another run, that one is the reference (host_settled_in_another_run_by_eV). An element's reference is its crystal, relaxed in each functional: rhombohedral Bi. A rate is (kT/h) exp(−barrier/kT), with that prefactor assumed, for a guest that is already at the start. It ignores the hop back, and so is no rate of diffusion. Neighbours lie within 0.45 Å of the sum of the two covalent radii. Charges and volumes are Bader's, and are null where the program warned of unstable basins at or beside the guest, and for Be, whose charges proved erratic. Moments are Hirshfeld's, and in a host that is otherwise no magnet a small one on the cell alone may be an artefact. atoms_near lists those within 3.6 Å of the guest, by their x, y and z from it in Å. band is at the one k-point, and gives each image's distance of the guest from its start in Å, and its energy in eV. Of the other bands, an unfinished one was usually stopped as too high, so its top is no saddle, and one to no well ends under 0.05 eV below its top. band's_warnings are the program's own codes. estimated_change_at_a_relaxed_volume_eV comes from the pressures and the bulk modulus, and isn't included in any value.", "lab_check": "This missed its check. It rests on three loose measurements of Cu's activation energy, with a mark of 25% on average. The last probably includes the energy of solution, and our mean top over the element is 58% under it. We found no value that we could use for amorphous Ta–N, Ta–Si–N, Ti–Si–N, W–N or a carbide. In 32 scored cases in metallic glasses the same barrier was on average 53% off, and too low in all. So these single hops' barriers and rates shouldn't be taken for those of long-range diffusion. No solution energy was checked.", "known_errors": "Sites differ, so in nitrides and carbides a case's mean solution energy has a standard error of about 0.24 eV (34% of its typical size), and its mean barrier one of 0.23 eV (18%). In other hosts those are 0.16 eV (26%) and 0.18 eV (16%). A missed path leaves a barrier too high, and a missed site leaves a solution energy too high and usually its barrier too low. A settling of the glass that no run exposed counts as binding, and leaves a solution energy too low. The later rounds of the search lowered the first round's top by over 0.1 eV in 161 of 791 voids. In 5% of hops the motion across the top is chiefly the host's, so the barrier of the guest's own step may differ. In 15 cases, a search twice as hard from another seed moved 90 solution energies by a mean of 0.24 eV (31% of their mean size): 22 down and 14 up by over 0.1 eV, and at worst by 2.0. It moved 88 barriers by a mean of 0.29 eV (22% of their mean size): 22 down and 24 up by over 0.1 eV, and at worst by 2.5. It moved those 15 cases' mean barriers by a mean of 0.16 eV (12% of their mean size). Going from the one k-point to the mesh moved 1309 barriers of voids and vacancies by a mean of 0.05 eV (5% of their mean size), and a 3×3×3 mesh then moved 16 voids' barriers by a mean of 0.02 eV (1% of their mean size). VASP's r²SCAN, on the same structures, differed from 23 barriers by a mean of 0.005 eV (0.5% of their mean size). The test of a top's order left 13 voids' barriers unchanged, 12 of them in metallic glasses. Three more, in trial cells of nitrides, gave no comparison, as the repeat found a lower start. No larger cell was tried.", "the_host": {"cells": "3 periodic cells with no surface, chosen from four or five for a low energy and no strong Bragg peak, though so small a cell can be partly ordered or demixed. Learned potentials quenched them from the melt (NEP89, under 1 GPa, at about 600 K/ps; PET-MAD-S 1.6 at about 300 K/ps), with springs to keep hot anions from pairing. The learned PET-MAD-S 1.6 annealed each briefly and kept whichever of 430 or more local disturbances, swaps of unlike atoms among them, lowered it, and r²SCAN relaxed it to about zero stress. Such a glass can still settle further, and a deposited film can be more porous, less pure or crystalline.", "atoms_in_a_cell": {"N": 56, "Ta": 56}, "in_r²SCAN_without_spin": {"density_g_cm3": 13.41, "one_cell's_rough_bulk_modulus_GPa": 250, "states_at_the_Fermi_level_per_eV_and_atom": 0.26, "mean_Bader_charges_e": {"N": -1.7, "Ta": 1.7}}}, "over_the_voids": {"solution_energy_eV": {"count": 6, "mean": {"r²SCAN": 2.53, "PBEsol": 2.1, "RPBE": 2.59}, "r²SCAN's_range": [1.25], "r²SCAN's_standard_error": 0.47, "methods'_agreement_beyond_0.05_eV": {"on_each_member's_sign": {"agree": 6, "disagree": 0}, "on_each_pair's_order": {"agree": 15, "disagree": 0}}}, "barrier_eV": {"count": 6, "mean": {"r²SCAN": 3.1, "PBEsol": 3.02, "RPBE": 2.77}, "r²SCAN's_range": [4.86], "r²SCAN's_standard_error": 0.57, "methods'_agreement_beyond_0.05_eV": {"on_each_member's_sign": {"agree": 6, "disagree": 0}, "on_each_pair's_order": {"agree": 14, "disagree": 1}}}, "top_over_the_element_eV": {"count": 6, "mean": {"r²SCAN": 5.63, "PBEsol": 5.12, "RPBE": 5.36}, "r²SCAN's_range": [4.26, 7.67], "r²SCAN's_standard_error": 0.52, "methods'_agreement_beyond_0.05_eV": {"on_each_member's_sign": {"agree": 6, "disagree": 0}, "on_each_pair's_order": {"agree": 13, "disagree": 0, "too_close_to_tell": 2}}}}, "voids": [{"cell": 1, "doubts": ["Some of these results are doubtful; see the notes after them."], "solution_energy_eV": {"r²SCAN": 1.83, "PBEsol": 1.26, "RPBE": 1.72}, "barrier_eV": {"r²SCAN": 2.59, "PBEsol": 2.66, "RPBE": 2.39}, "top_over_the_element_eV": {"r²SCAN": 4.42, "PBEsol": 3.92, "RPBE": 4.11}, "end_over_start_eV": {"r²SCAN": 1.95, "PBEsol": 2.28, "RPBE": 2.06}, "barrier_in_VASP_on_the_same_structures_eV": {"r²SCAN": 2.61}, "log10_of_the_hop's_rate_per_s": {"100 °C": {"r²SCAN": -22.1, "PBEsol": -23.0, "RPBE": -19.5, "spread": 3.5}, "400 °C": {"r²SCAN": -6.2, "PBEsol": -6.8, "RPBE": -4.8, "spread": 2.0}}, "in_r²SCAN": {"start's_distance_from_the_void_Å": 0.5, "at_the_start": {"neighbours": {"Ta": {"count": 9, "shortest_Å": 2.7, "mean_Å": 3.08}}, "charge_e": -0.57, "volume_Å³": 24.4, "moment_μB": 0.0, "atoms_near": "Ta 0.83 2.30 -1.14; N 1.66 -2.30 0.22; Ta 0.29 -2.49 -1.46; N -2.86 -0.13 0.57; N 1.75 2.25 0.74; N -1.22 -2.76 0.06; Ta -1.08 0.03 -2.83; Ta -1.80 -1.63 1.82; Ta -2.53 1.47 -0.89; Ta 0.65 1.54 2.56; N -0.98 0.06 2.96; N 1.38 -1.11 -2.63; Ta 2.92 -0.82 -0.96; N 1.96 -0.13 2.54; Ta -2.75 -1.64 -0.95; Ta -2.41 1.29 2.07; N -1.12 3.21 -1.03; N -0.90 2.81 2.03; N -1.40 -2.02 -2.61"}, "host_atoms_displaced_over_1_Å_at_the_start": {"N": 1}, "rise_in_the_cell's_pressure_on_insertion_GPa": 3.16, "estimated_change_at_a_relaxed_volume_eV": {"solution_energy": -0.17, "barrier": -0.1}, "at_the_top": {"neighbours": {"Ta": {"count": 9, "shortest_Å": 2.72, "mean_Å": 3.09}}, "charge_e": -0.43, "volume_Å³": 23.8, "moment_μB": 0.0, "atoms_near": "N 2.37 -1.12 0.52; Ta 0.77 2.33 -1.19; Ta 0.17 -2.38 -1.54; N -2.82 -0.05 0.51; N -1.25 -2.67 0.05; N 1.74 2.33 0.69; Ta -1.85 -1.56 1.79; Ta 0.61 1.63 2.50; Ta -1.09 0.10 -2.87; N -1.04 0.14 2.91; Ta 2.81 -0.65 -1.21; Ta -2.55 1.58 -0.94; N 1.24 -0.98 -2.77; N 1.92 -0.01 2.69; Ta -2.78 -1.56 -1.03; Ta -2.47 1.39 2.03"}, "moving_most_across_the_top": "N, 2.7 Å from the guest", "at_the_end": {"neighbours": {"N": {"count": 1, "shortest_Å": 2.56, "mean_Å": 2.56}, "Ta": {"count": 7, "shortest_Å": 2.81, "mean_Å": 2.91}}, "charge_e": -0.7, "volume_Å³": 26.5, "moment_μB": 0.0}, "jump_Å": 2.28, "neighbours_left_behind": 6, "other_atoms_that_moved_over_1_Å": ["N 3.4", "Ta 1.4", "N 1.3"], "band": [[0.0, 0.0], [0.1, 2.68], [0.1, 2.44], [0.3, 1.85], [0.4, 2.13], [2.0, 1.38], [2.3, 2.07]], "band's_warnings": ["neb_end_point"], "other_bands'_tops_eV": ["3.63", "3.78", "5.27 (unfinished)"], "moved_with_spin": false, "rise_in_the_cell's_pressure_from_start_to_top_GPa": 0.79}, "notes_on_the_results": {"doubts": ["The motion across the top is chiefly that of other atoms, so the barrier of the hopping atom's own step may differ."]}}, {"cell": 1, "solution_energy_eV": {"r²SCAN": 1.25, "PBEsol": 0.69, "RPBE": 1.44}, "barrier_eV": {"r²SCAN": 3.02, "PBEsol": 2.96, "RPBE": 2.63}, "top_over_the_element_eV": {"r²SCAN": 4.26, "PBEsol": 3.65, "RPBE": 4.08}, "end_over_start_eV": {"r²SCAN": 2.4, "PBEsol": 2.35, "RPBE": 1.95}, "log10_of_the_hop's_rate_per_s": {"100 °C": {"r²SCAN": -27.8, "PBEsol": -27.1, "RPBE": -22.7, "spread": 5.1}, "400 °C": {"r²SCAN": -9.4, "PBEsol": -9.0, "RPBE": -6.6, "spread": 2.8}}, "host_settled_in_another_run_by_eV": {"r²SCAN": 0.23}, "in_r²SCAN": {"start's_distance_from_the_void_Å": 0.3, "at_the_start": {"neighbours": {"Ta": {"count": 9, "shortest_Å": 2.83, "mean_Å": 3.16}}, "charge_e": -0.74, "volume_Å³": 27.6, "moment_μB": 0.0, "atoms_near": "Ta -0.13 2.82 -0.15; Ta 1.30 -1.04 2.35; Ta -2.42 -0.90 -1.34; N 2.91 0.36 -0.70; Ta 2.57 1.55 1.03; N -0.31 -2.36 2.12; Ta -0.26 0.22 -3.18; Ta -1.82 -1.00 2.43; Ta 2.33 -1.18 -2.04; N -2.16 2.50 0.60; N -2.92 -1.56 0.61; Ta 0.32 -3.36 0.52; N -2.06 0.85 -2.61; N -1.05 -3.12 -1.04; Ta 2.14 2.01 -1.90"}, "host_atoms_displaced_over_1_Å_at_the_start": {"N": 5}, "rise_in_the_cell's_pressure_on_insertion_GPa": 1.99, "estimated_change_at_a_relaxed_volume_eV": {"solution_energy": -0.09, "barrier": -0.22}, "at_the_top": {"neighbours": {"N": {"count": 2, "shortest_Å": 2.47, "mean_Å": 2.52}, "Ta": {"count": 5, "shortest_Å": 2.7, "mean_Å": 3.0}}, "charge_e": 0.39, "volume_Å³": 24.0, "moment_μB": 0.0, "atoms_near": "N -1.81 -1.59 -0.56; N -0.45 2.54 0.10; N 2.49 0.83 0.44; Ta -0.82 -0.86 -2.43; N 1.54 -1.91 1.37; Ta 0.84 -0.39 2.67; Ta -1.25 1.95 -1.74; N -0.82 0.90 2.92; Ta 1.65 2.69 -0.71; Ta -0.15 2.61 2.07; N 0.47 -2.95 -1.72; N -0.38 0.94 -3.39"}, "moving_most_across_the_top": "the guest", "at_the_end": {"neighbours": {"N": {"count": 2, "shortest_Å": 2.27, "mean_Å": 2.42}, "Ta": {"count": 6, "shortest_Å": 2.84, "mean_Å": 3.0}}, "charge_e": 0.19, "volume_Å³": 24.1, "moment_μB": 0.0}, "jump_Å": 2.8, "neighbours_left_behind": 7, "other_atoms_that_moved_over_1_Å": ["N 3.2", "N 1.8", "Ta 1.4"], "band": [[0.0, 0.0], [0.3, 0.05], [0.3, 0.1], [0.4, 1.47], [0.6, 2.26], [1.8, 3.14], [2.8, 2.46]], "other_bands'_tops_eV": ["3.92 (unfinished)"], "moved_with_spin": false, "rise_in_the_cell's_pressure_from_start_to_top_GPa": 1.98}}, {"cell": 2, "solution_energy_eV": {"r²SCAN": 2.08, "PBEsol": 1.34, "RPBE": 2.24}, "barrier_eV": {"r²SCAN": 4.41, "PBEsol": 4.93, "RPBE": 3.99}, "top_over_the_element_eV": {"r²SCAN": 6.49, "PBEsol": 6.27, "RPBE": 6.23}, "end_over_start_eV": {"r²SCAN": 3.66, "PBEsol": 3.67, "RPBE": 3.17}, "log10_of_the_hop's_rate_per_s": {"100 °C": {"r²SCAN": -46.6, "PBEsol": -53.7, "RPBE": -40.9, "spread": 12.8}, "400 °C": {"r²SCAN": -19.9, "PBEsol": -23.8, "RPBE": -16.7, "spread": 7.1}}, "host_settled_in_another_run_by_eV": {"r²SCAN": 0.36}, "in_r²SCAN": {"start's_distance_from_the_void_Å": 1.9, "at_the_start": {"neighbours": {"Ta": {"count": 7, "shortest_Å": 2.78, "mean_Å": 2.95}}, "charge_e": -0.69, "volume_Å³": 27.1, "moment_μB": 0.0, "atoms_near": "N 2.31 1.39 0.41; Ta 2.51 -0.74 0.94; Ta -1.63 -1.08 -2.11; Ta -1.98 1.76 1.15; Ta 1.37 -1.81 -1.83; Ta -2.53 -1.17 0.93; N -1.70 0.05 2.44; Ta -0.30 -2.86 0.94; N -1.16 2.89 -0.43; N 0.21 -0.52 -3.11; Ta 1.04 3.03 0.18; N -2.10 -2.46 -0.65; N 1.56 -2.46 1.92; N -2.37 0.81 -2.57"}, "host_atoms_displaced_over_1_Å_at_the_start": {"N": 2}, "rise_in_the_cell's_pressure_on_insertion_GPa": 3.14, "estimated_change_at_a_relaxed_volume_eV": {"solution_energy": -0.16, "barrier": -0.46}, "at_the_top": {"neighbours": {"Ta": {"count": 7, "shortest_Å": 2.75, "mean_Å": 3.04}}, "charge_e": -0.69, "volume_Å³": 28.6, "moment_μB": 0.0, "atoms_near": "Ta 2.66 0.72 -0.09; Ta -2.78 0.03 0.05; N -1.98 1.31 1.59; Ta 1.31 -0.81 -2.47; Ta 0.01 -2.68 1.20; Ta 1.47 -0.16 2.64; Ta -1.68 -0.11 -2.75; N -2.55 -1.49 -1.35; N 1.77 2.74 -0.17; N -1.21 -1.73 2.54; N -0.15 -2.16 -2.50; N 2.36 1.07 -2.23; N 2.52 1.46 1.96; N 3.13 -1.05 -1.31; N 1.92 -2.16 2.10"}, "moving_most_across_the_top": "Ta, 5.1 Å from the guest", "at_the_end": {"neighbours": {"Ta": {"count": 10, "shortest_Å": 2.7, "mean_Å": 3.16}}, "charge_e": -0.46, "volume_Å³": 26.4, "moment_μB": 0.0}, "jump_Å": 2.02, "neighbours_left_behind": 2, "other_atoms_that_moved_over_1_Å": ["Ta 2.2", "N 1.7", "Ta 1.6", "N 1.3", "N 1.1", "N 1.1"], "band": [[0.0, 0.0], [0.1, 0.92], [0.4, 1.72], [0.6, 3.49], [0.2, 1.04], [0.4, 1.63], [0.7, 3.05], [0.9, 3.86], [1.3, 4.33], [1.8, 3.6], [2.0, 3.54]], "band's_warnings": ["neb_end_point"], "moved_with_spin": false, "rise_in_the_cell's_pressure_from_start_to_top_GPa": 3.0}}, {"cell": 2, "barrier_eV": {"PBEsol": 0.78, "RPBE": 0.81}, "end_over_start_eV": {"PBEsol": 0.76, "RPBE": 0.69}, "log10_of_the_hop's_rate_per_s": {"100 °C": {"r²SCAN": 0.4, "PBEsol": 2.4, "RPBE": 2.0, "spread": 2.0}, "400 °C": {"r²SCAN": 6.2, "PBEsol": 7.3, "RPBE": 7.1, "spread": 1.1}}, "in_r²SCAN": {"start's_distance_from_the_void_Å": 1.2, "at_the_start": {"neighbours": {"N": {"count": 1, "shortest_Å": 2.23, "mean_Å": 2.23}, "Ta": {"count": 6, "shortest_Å": 2.79, "mean_Å": 3.02}}, "charge_e": 0.11, "volume_Å³": 23.4, "moment_μB": 0.0, "atoms_near": "N 1.16 -1.79 -0.64; Ta 1.88 -1.42 1.50; N -2.43 1.39 0.47; Ta -1.73 -2.02 -1.02; Ta -0.98 -1.82 2.10; Ta -1.12 2.78 0.04; N -0.48 2.36 -1.86; N -1.58 -0.71 -2.55; N 3.08 -0.11 0.17; N 0.96 2.97 0.69; Ta 2.45 1.53 1.38; N -1.75 0.14 2.69; Ta 1.53 2.64 -1.34; N 1.00 1.41 2.93"}, "host_atoms_displaced_over_1_Å_at_the_start": {"N": 3, "Ta": 1}, "rise_in_the_cell's_pressure_on_insertion_GPa": 4.65, "estimated_change_at_a_relaxed_volume_eV": {"solution_energy": -0.39, "barrier": -0.06}, "at_the_top": {"neighbours": {"N": {"count": 1, "shortest_Å": 2.41, "mean_Å": 2.41}, "Ta": {"count": 8, "shortest_Å": 2.74, "mean_Å": 3.0}}, "charge_e": -0.35, "volume_Å³": 23.9, "moment_μB": 0.0, "atoms_near": "N -0.64 -0.56 2.26; N -2.55 0.16 -0.94; Ta 1.33 0.55 -2.33; Ta -2.37 -1.25 0.62; Ta 2.42 -1.45 0.20; N 2.01 0.82 1.97; Ta -1.44 1.88 -1.80; Ta 2.45 1.71 0.26; Ta -1.62 -1.06 -2.40; Ta 0.09 -2.63 1.63; N 3.00 0.21 -0.95; N -1.25 3.11 -0.12; N 0.28 -0.82 -3.36; N 1.46 -3.14 -0.41; Ta 0.97 -0.35 3.37"}, "moving_most_across_the_top": "N, 2.4 Å from the guest", "at_the_end": {"neighbours": {"N": {"count": 1, "shortest_Å": 2.53, "mean_Å": 2.53}, "Ta": {"count": 8, "shortest_Å": 2.78, "mean_Å": 3.03}}, "charge_e": -0.33, "volume_Å³": 24.1, "moment_μB": 0.0}, "jump_Å": 2.03, "neighbours_left_behind": 4, "other_atoms_that_moved_over_1_Å": ["N 2.2", "N 1.2"], "band": [[0.0, 0.0], [0.2, 0.4], [0.3, 0.8], [0.8, 0.39], [1.1, 0.19], [1.7, -0.07], [1.7, 0.25], [1.8, 0.2], [1.9, 0.66], [2.0, 1.0], [2.0, 0.9]], "band's_warnings": ["neb_end_point"], "other_bands'_tops_eV": ["4.19 (unfinished)"], "moved_with_spin": false, "rise_in_the_cell's_pressure_from_start_to_top_GPa": 0.34}}, {"cell": 3, "solution_energy_eV": {"r²SCAN": 2.81, "PBEsol": 2.7, "RPBE": 2.89}, "barrier_eV": {"r²SCAN": 4.86, "PBEsol": 3.96, "RPBE": 4.25}, "top_over_the_element_eV": {"r²SCAN": 7.67, "PBEsol": 6.65, "RPBE": 7.14}, "end_over_start_eV": {"r²SCAN": 4.13, "PBEsol": 3.47, "RPBE": 3.55}, "log10_of_the_hop's_rate_per_s": {"100 °C": {"r²SCAN": -52.8, "PBEsol": -40.6, "RPBE": -44.5, "spread": 12.2}, "400 °C": {"r²SCAN": -23.3, "PBEsol": -16.5, "RPBE": -18.7, "spread": 6.8}}, "in_r²SCAN": {"start's_distance_from_the_void_Å": 0.9, "at_the_start": {"neighbours": {"Ta": {"count": 8, "shortest_Å": 2.79, "mean_Å": 3.12}}, "charge_e": -0.38, "volume_Å³": 26.1, "moment_μB": 0.0, "atoms_near": "Ta 1.98 0.61 1.87; N -2.44 0.47 1.42; Ta 2.33 -1.61 -0.44; Ta -0.93 0.15 2.73; N -2.26 1.17 -1.44; N -1.39 -1.72 -1.99; N 2.33 -0.07 -1.91; Ta -2.14 2.14 0.30; Ta 0.44 -2.28 2.07; N 0.85 -3.05 0.14; N 1.61 2.53 1.15; Ta 0.61 -1.65 -2.73; Ta -1.51 0.21 -3.02; N 1.65 2.59 -1.69"}, "host_atoms_displaced_over_1_Å_at_the_start": {"N": 4, "Ta": 1}, "rise_in_the_cell's_pressure_on_insertion_GPa": 5.3, "estimated_change_at_a_relaxed_volume_eV": {"solution_energy": -0.49, "barrier": -0.08}, "at_the_top": {"neighbours": {"N": {"count": 2, "shortest_Å": 2.35, "mean_Å": 2.47}, "Ta": {"count": 5, "shortest_Å": 2.74, "mean_Å": 2.84}}, "charge_e": -0.22, "volume_Å³": 26.0, "moment_μB": 0.0, "atoms_near": "N 2.20 0.81 -0.06; N -2.20 -1.32 0.36; Ta -1.99 0.31 1.85; Ta -1.30 -1.97 -1.40; Ta 2.05 -0.72 -1.83; Ta 1.42 2.16 1.36; Ta -2.49 1.33 -0.92; N -1.90 2.19 0.80; N 2.30 -2.09 -0.31; N 1.38 1.05 -2.66; N 0.51 -2.01 -2.62; N 1.96 0.77 2.75"}, "moving_most_across_the_top": "the guest", "at_the_end": {"neighbours": {"N": {"count": 1, "shortest_Å": 2.59, "mean_Å": 2.59}, "Ta": {"count": 7, "shortest_Å": 2.78, "mean_Å": 2.9}}, "charge_e": -0.7, "volume_Å³": 25.8, "moment_μB": 0.0}, "jump_Å": 3.23, "neighbours_left_behind": 6, "other_atoms_that_moved_over_1_Å": ["N 2.3", "N 1.2"], "band": [[0.0, 0.0], [0.1, -0.03], [0.1, 1.2], [0.1, 2.18], [0.2, 1.23], [0.4, 1.58], [0.8, 2.51], [1.5, 3.41], [2.4, 4.81], [3.0, 4.42], [3.2, 4.12]], "other_bands'_tops_eV": ["7.94 (unfinished)"], "moved_with_spin": false, "rise_in_the_cell's_pressure_from_start_to_top_GPa": 0.45}}, {"cell": 3, "solution_energy_eV": {"r²SCAN": 2.67, "PBEsol": 2.31, "RPBE": 2.67}, "barrier_eV": {"r²SCAN": 2.78, "PBEsol": 2.83, "RPBE": 2.55}, "top_over_the_element_eV": {"r²SCAN": 5.44, "PBEsol": 5.13, "RPBE": 5.22}, "end_over_start_eV": {"r²SCAN": 2.19, "PBEsol": 2.1, "RPBE": 2.07}, "log10_of_the_hop's_rate_per_s": {"100 °C": {"r²SCAN": -24.6, "PBEsol": -25.3, "RPBE": -21.6, "spread": 3.7}, "400 °C": {"r²SCAN": -7.6, "PBEsol": -8.0, "RPBE": -5.9, "spread": 2.1}}, "in_r²SCAN": {"start's_distance_from_the_void_Å": 0.6, "at_the_start": {"neighbours": {"Ta": {"count": 9, "shortest_Å": 2.72, "mean_Å": 3.09}}, "charge_e": -0.51, "volume_Å³": 25.1, "moment_μB": 0.0, "atoms_near": "Ta -1.00 2.52 -0.22; Ta 0.55 1.54 2.28; N -1.57 -1.58 1.74; Ta -0.38 -1.39 -2.49; N 2.94 0.04 -0.20; Ta 2.44 -1.63 0.95; Ta -2.31 0.47 2.05; N 1.14 -2.54 -1.50; Ta 1.07 2.08 -2.17; N -0.08 0.64 -3.14; Ta 0.09 -1.20 3.00; N 0.77 -2.83 1.48; N -1.61 -2.67 -1.33; Ta -2.68 -2.08 0.18; Ta 2.65 -1.19 -1.83"}, "host_atoms_displaced_over_1_Å_at_the_start": {"N": 7, "Ta": 1}, "rise_in_the_cell's_pressure_on_insertion_GPa": 4.0, "estimated_change_at_a_relaxed_volume_eV": {"solution_energy": -0.28, "barrier": -0.29}, "at_the_top": {"neighbours": {"N": {"count": 2, "shortest_Å": 2.59, "mean_Å": 2.61}, "Ta": {"count": 8, "shortest_Å": 2.71, "mean_Å": 3.02}}, "charge_e": -0.27, "volume_Å³": 23.6, "moment_μB": 0.0, "atoms_near": "N -2.13 -1.47 0.09; N 2.27 -0.65 -1.13; Ta -1.60 1.80 -1.24; Ta -0.12 0.05 2.78; Ta -0.92 -2.20 1.66; Ta 1.83 -2.27 0.00; N -0.88 0.06 -2.87; Ta 2.87 0.79 0.40; N -0.89 2.84 0.51; Ta -2.91 -0.01 1.18; N -1.85 1.36 2.31; N 2.18 2.02 -1.37; Ta 0.93 3.20 -0.33; Ta 0.58 1.60 -2.90; N 3.03 -1.22 1.24"}, "moving_most_across_the_top": "Ta, 2.8 Å from the guest", "at_the_end": {"neighbours": {"Ta": {"count": 9, "shortest_Å": 2.66, "mean_Å": 3.03}}, "charge_e": -0.48, "volume_Å³": 23.2, "moment_μB": 0.0}, "jump_Å": 2.11, "neighbours_left_behind": 5, "other_atoms_that_moved_over_1_Å": ["Ta 2.1", "N 1.8", "N 1.5", "Ta 1.2"], "band": [[0.0, 0.0], [0.2, 0.26], [0.3, 1.18], [0.7, 2.4], [0.9, 2.72], [1.3, 2.75], [1.6, 2.64], [1.8, 2.54], [2.0, 2.41], [2.0, 2.33], [2.1, 2.2]], "other_bands'_tops_eV": ["6.41"], "moved_with_spin": false, "rise_in_the_cell's_pressure_from_start_to_top_GPa": 1.72}}], "run_times": ["a search for paths on the learned potential PET-MAD-S 1.6 (113 atoms): 2,263 s on 16 vCPUs (Intel Xeon).", "r²SCAN relaxations and elastic bands in our DFT code, for a guest in a void, 6 runs (112 to 113 atoms): 378 to 6,373 s each on 16 vCPUs (AMD EPYC 9755, Intel Xeon 6975P-C, Intel Xeon Platinum 8259CL).", "searches for saddles and their ends with a learned potential, and not DFT, 6 runs (113 atoms): 31 to 89 s each on one shared H100.", "r²SCAN relaxations and elastic bands in our DFT code, for a guest in a void, 6 runs (113 atoms): 27 to 114 s each on one H100.", "searches for lower electronic states, and single points in r²SCAN, PBEsol and RPBE, in our DFT code, 8 runs (112 to 113 atoms): 44 to 141 s each on one H100.", "a search for paths on the learned potential PET-MAD-S 1.6 (113 atoms): 2,181 s on 4 vCPUs (AMD EPYC).", "r²SCAN relaxation of an element's crystal in our DFT code (2 atoms): 18 s on 8 vCPUs (AMD EPYC).", "PBEsol relaxation of an element's crystal in our DFT code (2 atoms): 12 s on 8 vCPUs (AMD EPYC).", "RPBE relaxation of an element's crystal in our DFT code (2 atoms): 13 s on 8 vCPUs (AMD EPYC).", "searches for lower electronic states, and single points in r²SCAN, PBEsol and RPBE, in our DFT code (112 atoms): 43 s on one H200."]}